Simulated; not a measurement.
{"formula": "K3Ce3InS8", "space_group": "R-3m", "property": "band gap", "method": {"name": "HSE06, without phonons or spin–orbit coupling", "program": "dft", "known_error": "We have no test on such magnets, and in our tests on 44 magnetic insulators of 3d metals HSE06 missed the measured gap by 0.7 eV on average."}, "notes": ["Whether the gap is direct is judged in the zone of the magnetic cell, which is twice as large as the crystal's primitive cell and folds its bands.", "HSE06 with spin–orbit coupling isn't set up here for magnets.", "Spin–orbit coupling, which is left out, splits a partly filled f shell, and may change this gap markedly.", "The remaining notes are on the crystal's structure and ground state.", "r²SCAN leaves the 4f electron of trivalent Ce at the Fermi level, which can make an insulator a metal. A partly filled 4f shell has several states in r²SCAN, and a calculation can end in one that is up to 0.1 eV per atom above the lowest.", "r²SCAN+rVV10 can give a metal moments that are too large, or that the real one lacks, and can choose the wrong order."], "caution": "The crystal's structure or ground state is in some doubt; see the notes after the results.", "values": {"band_gap_eV": 1.29, "gap_type": "direct", "least_direct_gap_eV": 1.29, "band_gap_with_spin_orbit_eV": null, "sizes_of_the_largest_moments_within_atomic_spheres_μB": {"Ce": 0.98}}, "structure": {"cell": {"a": 8.154, "c": 22.096}, "sites": [["K", "9d", 0.5, 0, 0.5], ["Ce", "9e", 0.5, 0, 0], ["In", "3a", 0, 0, 0], ["S", "6c", 0, 0, 0.2639], ["S", "18h", 0.1601, 0.8399, 0.0664]], "relaxed_in": "r²SCAN+rVV10", "starting_structure": "a calculated one from the Alexandria database"}, "ground_state": {"method": "r²SCAN+rVV10", "program": "dft", "energy_above_hull_meV_per_atom": 49, "band_gap_eV": 0.0, "magnetic_order": "antiferromagnetic", "kind_of_order_is_decided_in_this_method": false}, "notes_on_the_results": {"notes": ["The structure was relaxed as a metal's, since r²SCAN+rVV10 leaves it no gap.", "The remaining notes are on the crystal's structure and ground state.", "The magnetic order is undecided, since the lowest states are too close to rank with confidence.", "The magnetic order is in doubt, since the runs that ranked the orders may have filled the orbitals differently.", "The ground state's Fermi level lies less than 0.1 eV above a gap of about 1.2 eV, with 4 electrons between them for every 30 atoms, and less than 0.1 eV below a gap of about 0.6 eV, with 2 holes between them for every 30 atoms."]}, "run_times": {"this_property": ["HSE06 single point with band energies, 2 runs (30 atoms, 12 k-points, spin-polarised): 1.8 h (bands at 5 k-points) and 1.9 h (bands at 8 k-points) on 32 vCPUs (Intel Xeon)."]}}